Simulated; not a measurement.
{"formula": "Ba2Mg6ZnAl", "space_group": "R-3m", "property": "electric field gradients and quadrupole couplings", "method": {"name": "r²SCAN", "program": "dft", "known_error": "In our tests on 74 crystals, 83 quadrupole couplings of various elements lay typically 10% from the measured ones, and within 25% four times in five, though small ones can be far off."}, "notes": ["The gradients are for atoms at rest. Vzz is the tensor's principal value of largest size. A coupling is the size of eQVzz/h, for the isotope's tabulated quadrupole moment Q (Stone, IAEA, INDC(NDS)-0833, 2021)."], "caution": "Some of these results are doubtful; see the notes after them.", "structure": {"cell": {"a": 7.254, "c": 19.267}, "sites": [["Ba", "6c", 0, 0, 0.2084], ["Mg", "18h", 0.1393, 0.8607, 0.617], ["Zn", "3a", 0, 0, 0], ["Al", "3b", 0, 0, 0.5]], "relaxed_in": "r²SCAN", "starting_structure": "a calculated one from the Alexandria database"}, "values": {"sites": {"Ba": {"Vzz_1e21_V_per_m2": -5.28, "asymmetry": 0.0, "isotope": "137Ba", "quadrupole_coupling_size_MHz": 30.1, "highest_NQR_line_MHz": 15.1}, "Mg": {"Vzz_1e21_V_per_m2": -1.65, "asymmetry": 0.2, "isotope": "25Mg", "quadrupole_coupling_size_MHz": 7.94, "highest_NQR_line_MHz": 2.36}, "Zn": {"Vzz_1e21_V_per_m2": 0.74, "asymmetry": 0.0, "isotope": "67Zn", "quadrupole_coupling_size_MHz": 2.19, "highest_NQR_line_MHz": 0.656}, "Al": {"Vzz_1e21_V_per_m2": -0.24, "asymmetry": 0.0, "Vzz_axis": "along c", "isotope": "27Al", "quadrupole_coupling_size_MHz": 0.842, "highest_NQR_line_MHz": 0.253}}}, "ground_state": {"method": "r²SCAN", "program": "dft", "energy_above_hull_meV_per_atom": 71, "magnetic_order": "none"}, "notes_on_the_results": {"notes": ["By Löwdin's projections, Al's p orbital along the axis of Vzz holds 1.22 electrons, and the two across it 1.16 each on average. These counts move charge from anions to cations, so they compare only between sites with like neighbours, and to about 0.03 electron. In our tests an imbalance of under 0.2 electron followed the gradient poorly.", "At Ba, Mg and Zn, a coarser mesh of k-points may change the gradient by up to a quarter, or by 0.04 × 10²¹ V/m² where it is small."]}, "run_times": {"this_property": ["r²SCAN single point with electric field gradients, 2 runs (10 atoms): 5 s (9×9×9 k-mesh) and 8 s (12×12×12 k-mesh) on 16 vCPUs (AMD EPYC).", "r²SCAN single point (10 atoms, 7×7×7 k-mesh): 36 s on 4 vCPUs (Intel Xeon).", "Together these used 5.9 vCPU-minutes."]}}